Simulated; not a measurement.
{"formula": "Zr2NiAs", "space_group": "P2_1/m", "property": "plasma frequency and Fermi velocity", "method": {"name": "r²SCAN", "program": "The DFT code and BoltzTraP2 26.3.1", "known_error": "In our tests on 28 metals, its plasma frequencies missed the measured ones by 13% in the median and were mostly too high, most of all in the magnets Fe and FeSn, at 1.7 and 2.6 times the measured."}, "notes": ["BoltzTraP2 interpolated the bands from 1062 irreducible k-points. The sums over the Fermi surface are at 300 K, without spin–orbit coupling. The plasma frequency is Drude's, unscreened. All electrons are taken to have one mean free path λ, which isn't calculated. Correlations that make electrons heavier are left out."], "values": {"plasma_frequency_eV": 2.93, "rms_fermi_velocity_1e5_m_per_s": 3.09, "resistivity_times_mean_free_path_1e-16_ohm_m2": 19.6, "lowest_plasma_frequency_eV": 1.83, "highest_plasma_frequency_eV": 3.98, "resistivity_times_mean_free_path_along_best_axis_1e-16_ohm_m2": 11.6, "resistivity_times_mean_free_path_along_worst_axis_1e-16_ohm_m2": 41.7}, "structure": {"cell": {"a": 5.331, "b": 3.71, "c": 7.593, "beta": 110.01}, "sites": [["Zr", "2e", 0.2073, 0.25, 0.4206], ["Zr", "2e", 0.7274, 0.25, 0.9343], ["Ni", "2e", 0.1394, 0.25, 0.7968], ["As", "2e", 0.638, 0.25, 0.2904]], "relaxed_in": "r²SCAN", "starting_structure": "a calculated one, made by putting other elements into a structure from the Materials Project or the Crystallography Open Database and relaxing it with the learned potential PET-OMat"}, "ground_state": {"method": "r²SCAN", "program": "dft", "energy_above_hull_meV_per_atom": 0, "magnetic_order": "none"}, "notes_on_the_results": {"notes": ["The plasma frequency is 3.98 eV along b, 2.54 at 5° from the normal to the bc plane and 1.83 at 5° from c, with a root mean square of 2.93. On their own k-mesh, these sums have 0.60 states per eV and atom at the Fermi level.", "The resistivity times λ is 11.6 × 10⁻¹⁶ Ω m² along b, 23.3 at 8° from the normal to the bc plane and 41.7 at 8° from c, with a harmonic mean of 19.6."]}, "run_times": {"this_property": ["r²SCAN single point with band energies, 5 runs (8 atoms, 320 k-points): from 11 s (bands at 160 k-points) to 25 s (bands at 1,062 k-points) on 16 vCPUs (AMD EPYC), summing to 90 s.", "BoltzTraP2, band interpolation and Boltzmann transport, 3 runs (8 atoms, 6 bands): from 3 s (160 irreducible k-points) to 7 s (1,062 irreducible k-points) on 4 vCPUs (AMD EPYC), summing to 14 s.", "Together these used 25 vCPU-minutes."]}}